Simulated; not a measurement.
{"formula": "K2NaTlO3", "space_group": "P2_1/c", "property": "effective masses", "method": {"name": "r²SCAN without spin–orbit coupling or phonons, as the bare bands' conductivity masses, averaged over each edge's carriers at 300 K", "program": "The DFT code and BoltzTraP2 26.3.1", "known_error": "We have no test on bands as narrow as its holes', whose masses depend strongly on the functional, and whose real carriers often hop as small polarons, while in our tests the electrons' masses of 12 semiconductors were 8% off HSE06's."}, "notes": ["A carrier's mass is the harmonic mean over directions.", "The distance to the next band is the least at one k-point, among the states within 0.1 eV of the edge.", "A density-of-states mass gives the effective density of states at 300 K, and can lie under the conductivity mass where a band isn't parabolic.", "The remaining notes are on the crystal's structure and ground state.", "The gap in r²SCAN is typically 20 to 30% too narrow, by our tests."], "values": {"electron_mass_mₑ": 0.45, "electron_masses_by_direction_mₑ": {"at 10° from [101]": 0.43, "along b": 0.46, "at 25° from [10−1]": 0.48}, "electron_density_of_states_mass_mₑ": 0.44, "effective_density_of_conduction_states_at_300_K_per_cm3": 7.4e+18, "conduction_bottom_at": "Γ", "distance_to_the_next_conduction_band_eV": 0.91, "hole_mass_mₑ": 7.6, "hole_masses_by_direction_mₑ": {"at 13° from [101]": 3.7, "at 22° from [10−1]": 16, "along b": 16}, "hole_density_of_states_mass_mₑ": 6.3, "effective_density_of_valence_states_at_300_K_per_cm3": 4e+20, "valence_top_at": "Γ", "distance_to_the_next_valence_band_eV": 0.0}, "structure": {"cell": {"a": 6.304, "b": 6.947, "c": 12.024, "beta": 96.18}, "sites": [["K", "4e", 0.0709, 0.1423, 0.1395], ["K", "4e", 0.4252, 0.6647, 0.8589], ["Na", "4e", 0.3602, 0.1236, 0.9126], ["Tl", "4e", 0.1443, 0.6296, 0.0928], ["O", "4e", 0.2022, 0.1016, 0.4648], ["O", "4e", 0.2415, 0.0063, 0.7454], ["O", "4e", 0.2778, 0.6191, 0.5312]], "relaxed_in": "r²SCAN", "starting_structure": "a calculated one from the Materials Project"}, "ground_state": {"method": "r²SCAN", "program": "dft", "energy_above_hull_meV_per_atom": 1, "magnetic_order": "none"}, "run_times": {"this_property": ["r²SCAN single point with band energies, 5 runs (28 atoms, 24 k-points): from 14 s (bands at 38 k-points) to 61 s (bands at 320 k-points) on 16 vCPUs (AMD EPYC), summing to 2.9 min.", "BoltzTraP2, band interpolation and Boltzmann transport (28 atoms, 16 bands, 313 irreducible k-points): 5 s on 4 vCPUs (AMD EPYC).", "Together these used 47 vCPU-minutes."]}}